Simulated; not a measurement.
{"material": "amorphous SiO₂/largely crystalline HfO₂ with an oxide layer of 75% Ba and 25% B", "family": "dipole layers between amorphous silica and largely crystalline hafnia", "design": {"dopant": "B", "codopant": "Ba", "share": 75}, "added_cations_1e14_per_cm2": {"B": 1.81, "Ba": 5.44}, "method": "Learned potentials made this structure. NEP89 quenched the two films, and PET-MAD relaxed them, and then, with every mass set to 25 u, melted the middle of the stack at 5000 K, held it at 3200 K for 4.5 ps, cooled it to 1400 K in 9 ps and then to 100 K, and relaxed it. r²SCAN at 500 eV (PAW, Γ point, dipole correction) then relaxed it for up to 12 steps, towards 0.12 eV/Å. Atoms tagged 0 stayed where the potentials put them, and those tagged 2 moved as one body. The undoped stacks' and crystalline oxides' values were calculated beforehand in the DFT code, with the same PAW files. A threshold shift is the vacuum step of a blank, which is the same stack with a layer of HfO₂, less this stack's.", "check_against_measurements": "This method missed its check: for six elements, differences between mean shifts were 0.32 V off, where 0.25 was allowed and predicting no change gives 0.44. That supports a large change's direction, and not its size. The other quantities are unchecked. No measured shift was compared for B. No measured shift was compared for Ba.", "limits": "There is no silicon channel, gate metal or fixed charge, and the layer was put at the interface by hand. The potentials have no explicit long-range electrostatics. PET-MAD's energies favour large dipoles more than r²SCAN's do, so it probably exaggerates differences between layers. The slab's free faces can set its gap. The melt's height is fixed by an assumed volume for each oxide, which the added thickness mostly repeats.", "note": "This is one small glass. Its step scatters from glass to glass by 0.6 to 1.2 V, depending on the layer, so only the mean of many is a prediction. A state's shares are as the DFT code divides it among the atoms, and another division would give other shares.", "zero_of_the_shifts": "The blank only adds HfO₂ to HfO₂, which should shift nothing, yet its vacuum step lies 0.26 ± 0.05 V from that of the stack with no layer, for an unknown cause. So the zero of these shifts is unsure by about that much, and those from the blank were mostly more negative than the measured ones.", "threshold_shift_of_all_cells_V": {"mean": -1.201, "standard_error": 0.093, "cells": 127, "mean_from_the_stack_with_no_layer": -0.94}, "r2SCAN": {"vacuum_step_hafnia_less_silica_eV": 1.731, "slab_gap_eV": 2.553, "highest_filled_state_shares": {"O": 0.96, "Si": 0.0, "Hf": 0.04, "Ba": 0.0, "B": 0.0}, "lowest_empty_state_shares": {"O": 0.72, "Si": 0.25, "Hf": 0.0, "Ba": 0.03, "B": 0.0}, "threshold_shift_V": -3.655, "largest_force_left_eV_per_angstrom": 0.089, "dopants": {"B": {"effective_coordination_number": 2.87, "oxygen_bond_angstrom": 1.368, "share_of_its_oxygens_on_Si": 0.33, "share_of_its_oxygens_on_Hf": 0.5}, "Ba": {"effective_coordination_number": 6.03, "oxygen_bond_angstrom": 2.71, "share_of_its_oxygens_on_Si": 0.53, "share_of_its_oxygens_on_Hf": 0.6}}, "Si_O_Si_bridges": 42, "oxygens_on_one_Si": 12, "O_O_bonds": 0}, "structure_from_the_learned_potentials": {"cell_angstrom": [10.5, 10.5, 29.0], "elements": "O O O O O Si O Si O O O O Si O Si O Si O Si O O O O Si O Si Si Si O Si O O O Si O Si Si O Si Si O O Si O O Si O Si O O O O O O O Si Si O O O O Si O O O O O O Si O O Si O O O O Hf O Hf Hf Hf Hf O O O O O O O Hf O O O O O O Hf O Hf Hf O O O O O O Hf O O O O Hf O Hf O O O Hf O Hf O O O O Hf O O O O O Hf Hf Hf O O Hf Hf O O Hf O Hf Hf Hf O Ba O Ba B O Ba O Ba O Ba O Ba O B O O", "tags": "11101000101010011001111111101001000111111101001000110011101000000100001011211122222121222121112122121111212211212121222222112212221211111211211211111111111111111", "positions_angstrom": [[4.086, 4.461, 9.628], [2.567, 8.152, 9.979], [6.588, 5.971, 11.79], [7.817, 4.798, 7.796], [0.337, 4.108, 11.961], [1.522, 1.25, 6.045], [5.402, 3.393, 7.539], [4.64, 0.647, 6.176], [0.418, 9.296, 12.819], [2.52, 8.545, 5.225], [3.713, 8.217, 12.349], [1.077, 5.396, 6.526], [4.284, 0.503, 9.214], [9.558, 6.74, 7.757], [8.636, 4.002, 6.64], [9.249, 1.091, 8.918], [4.01, 7.296, 13.726], [3.071, 0.876, 5.931], [10.462, 2.067, 8.399], [5.215, 7.983, 14.509], [2.67, 7.173, 14.613], [7.811, 6.868, 9.657], [0.798, 10.483, 18.089], [10.056, 3.761, 10.598], [1.052, 1.628, 12.952], [3.391, 9.149, 11.132], [0.032, 10.127, 16.665], [1.106, 8.886, 5.943], [9.132, 6.92, 11.947], [4.436, 5.568, 5.544], [0.708, 10.421, 5.483], [0.567, 2.894, 9.651], [4.964, 9.688, 5.543], [10.241, 6.297, 6.338], [1.336, 2.779, 5.44], [0.927, 0.142, 12.201], [5.696, 5.05, 12.765], [4.67, 9.838, 10.344], [4.137, 3.315, 10.797], [8.915, 1.171, 10.525], [6.459, 4.593, 14.103], [9.619, 5.058, 9.761], [2.011, 4.146, 6.072], [10.298, 0.49, 11.057], [1.316, 8.785, 7.569], [4.153, 4.334, 8.024], [2.768, 3.238, 11.641], [5.995, 3.208, 6.015], [0.04, 7.7, 5.56], [4.352, 5.691, 7.165], [2.375, 10.374, 11.492], [8.813, 2.751, 10.939], [7.597, 3.036, 5.909], [9.241, 5.176, 5.671], [2.844, 10.377, 8.778], [1.532, 3.248, 12.658], [7.669, 7.061, 11.341], [9.753, 3.099, 7.381], [7.178, 8.59, 11.482], [5.626, 4.54, 5.15], [3.855, 8.33, 7.464], [4.02, 8.399, 5.834], [4.667, 7.1, 5.098], [5.421, 1.825, 5.411], [1.115, 1.322, 7.59], [4.349, 1.904, 10.023], [2.792, 3.655, 7.425], [5.012, 0.698, 7.761], [2.661, 8.774, 8.487], [3.067, 4.83, 5.03], [5.301, 3.679, 11.88], [8.626, 5.834, 8.726], [2.414, 8.167, 19.758], [5.7, 0.33, 20.172], [2.246, 1.972, 23.968], [5.002, 8.617, 17.991], [4.153, 9.357, 19.799], [1.652, 3.059, 19.768], [7.496, 8.37, 23.541], [2.244, 5.784, 22.446], [0.496, 8.371, 23.544], [0.496, 3.12, 23.544], [7.496, 6.897, 22.154], [9.262, 10.456, 20.302], [0.495, 9.622, 21.959], [9.991, 8.592, 16.59], [0.496, 1.649, 22.154], [5.747, 7.225, 23.968], [0.496, 4.372, 21.961], [5.806, 6.851, 18.621], [9.244, 9.664, 23.915], [5.522, 5.819, 16.802], [3.51, 1.334, 14.737], [10.134, 7.944, 19.313], [9.245, 1.972, 23.967], [9.374, 3.201, 19.073], [3.996, 8.37, 23.545], [7.495, 1.647, 22.153], [7.412, 9.542, 19.804], [5.745, 5.784, 22.446], [6.009, 5.547, 20.206], [2.236, 0.275, 20.318], [5.761, 0.824, 16.374], [6.794, 2.836, 18.773], [2.245, 7.223, 23.97], [9.206, 5.521, 20.354], [5.745, 0.534, 22.443], [9.246, 7.223, 23.969], [5.794, 8.235, 20.295], [7.736, 5.495, 18.108], [3.994, 4.37, 21.962], [0.557, 9.507, 19.916], [7.495, 9.621, 21.958], [5.448, 1.367, 18.213], [3.994, 9.62, 21.96], [3.982, 2.737, 18.125], [2.243, 9.665, 23.918], [2.245, 0.535, 22.444], [0.496, 6.898, 22.155], [9.246, 0.535, 22.442], [5.746, 1.974, 23.968], [5.745, 4.416, 23.92], [3.736, 0.213, 18.318], [0.345, 5.549, 17.934], [7.496, 3.119, 23.544], [3.996, 1.648, 22.155], [1.543, 2.464, 16.896], [3.995, 6.896, 22.157], [7.493, 4.371, 21.961], [2.243, 4.415, 23.921], [7.581, 4.367, 19.832], [9.246, 5.784, 22.445], [9.341, 6.911, 17.836], [8.57, 6.479, 15.827], [7.158, 10.27, 13.232], [1.744, 1.767, 15.098], [2.306, 1.685, 18.61], [9.245, 4.413, 23.917], [7.473, 0.377, 18.287], [8.472, 2.063, 17.709], [5.746, 9.665, 23.917], [0.42, 4.554, 19.71], [7.184, 5.098, 16.038], [3.996, 3.119, 23.545], [4.313, 5.793, 13.105], [10.236, 8.397, 10.238], [1.728, 3.691, 14.17], [3.042, 4.871, 16.79], [7.304, 9.877, 11.99], [7.614, 8.042, 18.395], [5.995, 1.883, 14.172], [1.973, 5.864, 20.274], [7.192, 9.172, 15.859], [3.706, 6.422, 18.77], [0.128, 7.166, 14.189], [7.65, 0.316, 10.944], [3.578, 9.376, 16.045], [7.818, 3.216, 16.229], [2.701, 6.8, 19.588], [1.142, 10.362, 15.49], [9.379, 0.735, 16.418]]}, "structure_after_r2SCAN": {"cell_angstrom": [10.5, 10.5, 29.0], "elements": "O O O O O Si O Si O O O O Si O Si O Si O Si O O O O Si O Si Si Si O Si O O O Si O Si Si O Si Si O O Si O O Si O Si O O O O O O O Si Si O O O O Si O O O O O O Si O O Si O O O O Hf O Hf Hf Hf Hf O O O O O O O Hf O O O O O O Hf O Hf Hf O O O O O O Hf O O O O Hf O Hf O O O Hf O Hf O O O O Hf O O O O O Hf Hf Hf O O Hf Hf O O Hf O Hf Hf Hf O Ba O Ba B O Ba O Ba O Ba O Ba O B O O", "tags": "11101000101010011001111111101001000111111101001000110011101000000100001011211122222121222121112122121111212211212121222222112212221211111211211211111111111111111", "positions_angstrom": [[4.101, 4.418, 9.626], [2.624, 8.117, 9.956], [6.711, 5.742, 11.708], [7.817, 4.798, 7.796], [0.352, 4.046, 11.975], [1.522, 1.25, 6.045], [5.402, 3.393, 7.539], [4.64, 0.647, 6.176], [0.476, 9.221, 12.653], [2.52, 8.545, 5.225], [3.95, 8.017, 12.215], [1.077, 5.396, 6.526], [4.292, 0.469, 9.212], [9.558, 6.74, 7.757], [8.636, 4.002, 6.64], [9.269, 1.069, 8.882], [4.176, 7.154, 13.656], [3.071, 0.876, 5.931], [10.462, 2.067, 8.399], [5.389, 7.825, 14.427], [2.798, 7.116, 14.474], [7.827, 6.874, 9.652], [1.016, 10.203, 18.012], [10.046, 3.697, 10.63], [1.124, 1.531, 12.888], [3.55, 9.034, 11.108], [0.225, 9.892, 16.6], [1.106, 8.886, 5.943], [9.165, 6.877, 11.947], [4.436, 5.568, 5.544], [0.708, 10.421, 5.483], [0.573, 2.924, 9.617], [4.964, 9.688, 5.543], [10.241, 6.297, 6.338], [1.336, 2.779, 5.44], [1.094, 0.063, 12.118], [5.827, 4.87, 12.744], [4.759, 9.759, 10.235], [4.156, 3.263, 10.806], [9.115, 1.013, 10.514], [6.635, 4.406, 14.042], [9.538, 4.978, 9.787], [2.011, 4.146, 6.072], [10.621, 0.454, 10.842], [1.316, 8.785, 7.569], [4.153, 4.334, 8.024], [2.776, 3.224, 11.624], [5.995, 3.208, 6.015], [0.04, 7.7, 5.56], [4.352, 5.691, 7.165], [2.61, 10.278, 11.582], [8.905, 2.567, 10.999], [7.597, 3.036, 5.909], [9.241, 5.176, 5.671], [2.84, 10.373, 8.781], [1.555, 3.171, 12.67], [7.688, 6.954, 11.361], [9.753, 3.099, 7.381], [7.065, 8.413, 11.616], [5.626, 4.54, 5.15], [3.855, 8.33, 7.464], [4.02, 8.399, 5.834], [4.667, 7.1, 5.098], [5.421, 1.825, 5.411], [1.115, 1.322, 7.59], [4.341, 1.856, 10.017], [2.792, 3.655, 7.425], [5.012, 0.698, 7.761], [2.661, 8.774, 8.487], [3.067, 4.83, 5.03], [5.37, 3.531, 11.841], [8.626, 5.834, 8.726], [2.581, 7.913, 19.742], [5.89, 0.046, 20.12], [2.423, 1.685, 23.917], [5.21, 8.368, 17.922], [4.338, 9.069, 19.764], [1.839, 2.807, 19.704], [7.672, 8.082, 23.49], [2.421, 5.496, 22.395], [0.672, 8.084, 23.492], [0.672, 2.832, 23.492], [7.672, 6.609, 22.102], [9.442, 10.191, 20.232], [0.671, 9.334, 21.908], [10.182, 8.356, 16.52], [0.673, 1.361, 22.102], [5.923, 6.937, 23.916], [0.673, 4.084, 21.909], [5.996, 6.589, 18.575], [9.42, 9.376, 23.863], [5.694, 5.566, 16.734], [3.614, 1.24, 14.683], [10.338, 7.693, 19.23], [9.421, 1.685, 23.916], [9.557, 2.935, 19.01], [4.173, 8.082, 23.493], [7.671, 1.36, 22.102], [7.601, 9.275, 19.76], [5.921, 5.496, 22.394], [6.201, 5.268, 20.137], [2.401, 0.022, 20.263], [5.892, 0.556, 16.332], [6.968, 2.571, 18.71], [2.422, 6.936, 23.918], [9.37, 5.271, 20.273], [5.921, 0.247, 22.392], [9.422, 6.935, 23.917], [5.976, 7.955, 20.238], [7.923, 5.207, 18.039], [4.17, 4.082, 21.911], [0.739, 9.248, 19.871], [7.671, 9.333, 21.906], [5.626, 1.083, 18.197], [4.17, 9.332, 21.909], [4.164, 2.459, 18.1], [2.419, 9.377, 23.866], [2.421, 0.247, 22.393], [0.672, 6.61, 22.103], [9.422, 0.248, 22.391], [5.922, 1.686, 23.917], [5.921, 4.128, 23.868], [3.92, -0.057, 18.293], [0.537, 5.272, 17.88], [7.672, 2.832, 23.492], [4.172, 1.36, 22.103], [1.704, 2.207, 16.875], [4.172, 6.609, 22.106], [7.67, 4.083, 21.909], [2.419, 4.127, 23.869], [7.755, 4.088, 19.801], [9.422, 5.496, 22.393], [9.527, 6.626, 17.812], [8.748, 6.246, 15.773], [7.371, 10.189, 13.23], [1.841, 1.596, 15.066], [2.486, 1.411, 18.587], [9.421, 4.126, 23.866], [7.65, 0.101, 18.225], [8.634, 1.815, 17.667], [5.922, 9.378, 23.865], [0.589, 4.281, 19.682], [7.378, 4.854, 16.017], [4.172, 2.832, 23.493], [4.456, 5.63, 13.078], [10.274, 8.308, 10.283], [1.758, 3.566, 14.184], [3.19, 4.58, 16.906], [7.46, 9.678, 12.037], [7.805, 7.761, 18.355], [6.148, 1.728, 14.23], [2.142, 5.594, 20.202], [7.377, 8.933, 15.893], [3.909, 6.205, 18.77], [0.265, 7.068, 14.197], [8.033, -0.073, 10.919], [3.771, 9.217, 16.004], [7.978, 2.948, 16.151], [2.875, 6.557, 19.569], [1.296, 10.15, 15.383], [9.568, 0.5, 16.378]]}, "run_times": ["melt and quench of 2 cells with the learned potential PET-MAD, 64 runs (161 atoms): 2,412 to 5,776 s each on 4 vCPUs (AMD EPYC, Intel Xeon).", "r²SCAN relaxation, 127 runs (161 atoms): 145 to 1,361 s each on 16 vCPUs (AMD EPYC, Intel Xeon).", "HSE06 single point, 4 runs (161 atoms): 415 to 1,049 s each on 16 vCPUs (AMD EPYC, Intel Xeon)."]}